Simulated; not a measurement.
{"film": "amorphous InGaZnO₄ of low density (4.75 g/cm³)", "defect": "one added H", "method": "Plane-wave PAW DFT in VASP 6.6.1, with the potentials In_d, Ga_d_GW, Zn, O and H, at 450 eV, in a periodic amorphous cell of about 72 metal atoms, made self-consistent at the one k-point (¼, ¼, ¼). Each run begins with a rough one in PBEsol, which in a charged cell gives a BRMIX warning, as it starts from neutral atoms. Every run is a single point at a structure that r²SCAN relaxed in our DFT code, in a cell that a learned potential had quenched. A defect's structure is a minimum from a search about one site. It needn't be the lowest there, nor its charge the stable one. The cell has one defect for about 100 O, and a uniform background cancels any charge. Its O are matched to the perfect film's by the least movement, which also names any vacant site, and a distance from the defect is from the nearest of that site and its H. r²SCAN and LAK are meta-GGAs, and HSE06 is a screened hybrid. A quadrupole coupling, as NMR sees it, is C_Q = eQV_zz/h, where V_zz is the largest principal value in size of the electric field gradient at the nucleus, with the atoms at rest and no spin. η is that tensor's asymmetry, from 0 to 1, and near 1 the sign of C_Q means little. Q is 2.85783 for ²H, −25.58 for ¹⁷O, 772 for ¹¹⁵In, 107 for ⁷¹Ga and 122 for ⁶⁷Zn, in mb (Pyykkö, Mol. Phys. 116, 1328, 2018), the last good to 8%. The cores are frozen, so their polarisation is left out. The atoms described are any H, any hydroxyl's O, the nearest metal to any H on metal and, where electrons are trapped, the nearby metal or pair of metals whose spheres gain most s electrons in r²SCAN. Beside an H, those must also match the metals that hold the electrons in our DFT code. If that leaves no O or no metal, the most changed one is added, which is that within 4 Å whose 1s level the defect moves most, up or down. In, Ga and Zn count as bonded to O within 2.65, 2.35 and 2.5 Å, and to H within 2.45, 2.2 and 2.25, and H to O within 1.3.", "film's_making": "The film is modelled by 8 cubic, periodic and stoichiometric cells of 168 atoms, with no surface and no hydrogen of their own. A learned potential cooled each from a melt, at 10 K/ps from 1,900 to 700 K, in a swollen box that it then released, which left it less dense, with wider voids. r²SCAN relaxed the cells to zero pressure, though a cube keeps a shear stress of about 1 GPa, and aged them: it put a vacancy (neutral, and +2) or a proton at each O, or a hydride beside each metal atom, relaxed, undid that and relaxed again, and kept any form that was over 0.04 eV lower with no O–O or metal–metal bond. A wider search can still find lower ones. A sputtered or ALD film isn't made so, and its structure may differ.", "known_errors": "Against PySCF's r²SCAN with all electrons in 11 small molecules, the gradients at In, Ga and Zn were on average 10 to 12% too small with the usual potentials, and 2 to 4% with semicore ones, which free the next s and p shells. With either they were about 4% too small at O, and 3% too large at H. In four cells of amorphous InGaZnO₄, semicore potentials raised In's by 10%, Ga's by 9% and Zn's by 4%. No value here is corrected for that. In five defects' cells with the usual potentials, a cutoff of 600 eV or four k-points moved an element's in r²SCAN by under 1% on average. No larger cell was tried, and no second code has repeated a film.", "lab_check": "Against seven measured couplings of Zn, Ga and O in crystalline oxides and hydroxides, r²SCAN's median miss was 20%, which misses our bar of 15%, LAK's 20% and HSE06's 18%. r²SCAN's were 20 to 26% too small at three Ga, 43% at the one Zn, and up to 17% too large at three O. With semicore potentials, which we tried afterwards, its median miss was 18%. We found none at In or H, or in a film.", "series": "Quadrupole couplings: added H atoms in amorphous InGaZnO₄ of low density (4.75 g/cm³)", "cell": {"name": "cell 4, site 149", "atoms_with_no_defect": "In24 Ga24 Zn24 O96", "side_Å": 13.71, "film's_density_g/cm³": 4.75}, "charge": "−1", "hydrogen_is": "H on metal", "atoms_within_4_Å_of_the_defect_or_described_below,_by_their_numbers_in_this_cell,_xyz_in_Å": "H 168: 0.00 0.00 0.00; In 11: -0.67 -1.62 0.07; Ga 35: 2.35 -0.62 -1.13; O 142: 1.46 0.49 -2.23; O 85: -2.07 -0.79 1.64; Zn 61: 1.87 0.76 1.90; O 107: 1.25 -2.17 -1.26; O 149: 2.89 -0.07 0.56; O 133: 0.56 -0.22 3.03; Ga 31: -1.20 0.31 2.88; O 161: -1.74 -0.22 -2.77; O 130: -1.56 1.98 2.13; In 19: -3.27 0.35 0.42; O 73: 0.84 3.16 -0.59; O 113: -2.63 1.96 -0.75; O 127: 0.14 -3.26 0.99; Zn 70: 1.03 2.33 -2.30; O 105: -2.40 -2.35 -0.86; In 14: 0.04 3.23 1.32; Zn 53: 0.22 -0.15 -3.50; Ga 25: -2.13 1.65 -2.46; O 143: 1.51 2.51 2.51; Zn 57: 1.88 -3.43 0.22", "about_this_form": ["This form came from a search for H on metal, which usually isn't the lowest at this charge: in r²SCAN a hydroxyl beside a metal–metal bond is often lower."], "nuclei": [{"nucleus": "²H of atom 168", "is": "an H on metal", "neighbours_(and_how_many_O_each_metal_has)": "In at 1.76 Å (4 O); nearest O at 2.71 and 2.75 Å", "C_Q_MHz": {"r²SCAN": 0.053, "LAK": 0.055, "HSE06": 0.053}, "η": {"r²SCAN": 0.1, "LAK": 0.11, "HSE06": 0.08}}, {"nucleus": "¹⁷O of atom 107", "is": "the most changed O within 4 Å", "neighbours_(and_how_many_O_each_metal_has)": "Ga at 1.91 Å (4 O), Zn at 2.04 Å (4 O), In at 2.19 Å (5 O), In at 2.40 Å (4 O)", "from_the_defect_Å": 2.81, "in_the_perfect_film": "Ga at 1.95 Å (4 O), Zn at 2.11 Å (4 O), In at 2.16 Å (5 O), In at 2.29 Å (5 O)", "moved_from_there_Å": 0.11, "in_the_perfect_film_in_r²SCAN": {"C_Q_MHz": 3.15, "η": 0.24}, "C_Q_MHz": {"r²SCAN": -2.83, "LAK": -2.76, "HSE06": -2.95}, "η": {"r²SCAN": 0.69, "LAK": 0.63, "HSE06": 0.7}}, {"nucleus": "¹¹⁵In of atom 11", "is": "the nearest metal to an H on metal", "neighbours": "O at 2.05, 2.10, 2.26 and 2.40 Å; H at 1.76 Å; nearest metal Zn at 3.13 Å", "from_the_defect_Å": 1.76, "in_the_perfect_film": "O at 2.04, 2.07, 2.12, 2.16 and 2.61 Å; nearest metal Zn at 3.11 Å", "moved_from_there_Å": 0.39, "in_the_perfect_film_in_r²SCAN": {"C_Q_MHz": -227, "η": 0.62}, "C_Q_MHz": {"r²SCAN": -371, "LAK": -367, "HSE06": -389}, "η": {"r²SCAN": 0.76, "LAK": 0.76, "HSE06": 0.77}}], "other_atoms_within_4_Å": {"columns": "the atom (and its neighbours), its distance from the defect in Å, C_Q in MHz in the perfect film in r²SCAN, the same here in r²SCAN, LAK and HSE06, and η here in r²SCAN", "rows": ["Ga 35 (4 O) 2.68 -20.6 -14.4 -14.4 -14.9 0.12", "O 142 (GaZn2) 2.71 -4.74 4.92 4.63 5.07 0.94", "O 85 (In2Ga) 2.75 5.95 4.87 4.51 5.03 0.81", "Zn 61 (4 O) 2.77 35.1 36.4 36.5 36.8 0.74", "O 149 (InGaZn) 2.95 5.86 5.79 5.34 6.00 0.48", "O 133 (Ga2Zn) 3.09 4.11 4.17 3.88 4.34 0.87", "Ga 31 (4 O) 3.14 -15.6 -10.8 -10.7 -11.2 0.54", "O 161 (Ga2Zn2, was InGa2Zn) 3.28 2.57 3.17 3.02 3.25 0.94", "O 130 (InGaZn) 3.30 5.52 5.31 4.87 5.53 0.29", "In 19 (4 O) 3.31 170 223 218 236 0.85", "O 73 (In2Zn) 3.32 5.61 5.72 -5.24 6.03 0.96", "O 113 (InGaZn) 3.37 4.28 4.76 4.47 4.90 0.65", "O 127 (In2Zn) 3.41 5.07 5.22 4.67 5.54 0.28", "Zn 70 (4 O) 3.43 -5.7 -9.5 -9.7 -9.7 0.46", "O 105 (InGaZn) 3.47 4.93 5.19 4.82 5.42 0.40", "In 14 (5 O) 3.48 235 252 248 264 0.45", "Zn 53 (4 O) 3.51 33.1 30.3 30.7 30.6 0.93", "Ga 25 (4 O) 3.65 -23.2 24.8 24.9 25.8 0.85", "O 143 (In2Zn) 3.85 5.38 5.36 4.93 5.61 0.77", "Zn 57 (4 O) 3.91 -31.1 -28.6 -28.6 -29.9 0.73"]}, "run_times": ["r²SCAN ground state, with core levels and field gradients, in VASP, 2 runs (168 to 169 atoms): 566 to 739 s each on 16 vCPUs (AMD EPYC, Intel Xeon).", "LAK ground state, with core levels and field gradients, in VASP (169 atoms): 1,056 s on 16 vCPUs (AMD EPYC).", "HSE06 ground state, with core levels and field gradients, in VASP (169 atoms): 1,816 s on 16 vCPUs (Intel Xeon)."]}